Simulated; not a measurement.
{"formula": "MoNi2Rh6", "space_group": "C2/m", "property": "plasma frequency and Fermi velocity", "method": {"name": "r²SCAN", "program": "The DFT code and BoltzTraP2 26.3.1", "known_error": "In our tests on 28 metals, its plasma frequencies missed the measured ones by 13% in the median and were mostly too high, most of all in the magnets Fe and FeSn, at 1.7 and 2.6 times the measured."}, "notes": ["BoltzTraP2 interpolated the bands from 10226 irreducible k-points. The sums over the Fermi surface are at 300 K, without spin–orbit coupling. The plasma frequency is Drude's, unscreened. All electrons are taken to have one mean free path λ, which isn't calculated. Correlations that make electrons heavier are left out.", "These are the figures of the magnetic order that is given, and can change much with that order."], "caution": "The crystal's structure or ground state is in some doubt; see the notes after the results.", "structure": {"cell": {"a": 8.355, "b": 3.769, "c": 7.935, "beta": 107.6}, "sites": [["Mo", "2a", 0, 0, 0], ["Ni", "4i", 0.3336, 0, 0.7791], ["Rh", "4i", 0.0041, 0, 0.3278], ["Rh", "4i", 0.3347, 0, 0.4473], ["Rh", "4i", 0.336, 0, 0.1121]], "relaxed_in": "r²SCAN", "starting_structure": "a calculated one from the Alexandria database"}, "values": {"plasma_frequency_eV": 4.16, "rms_fermi_velocity_1e5_m_per_s": 2.96, "resistivity_times_mean_free_path_1e-16_ohm_m2": 9.27, "lowest_plasma_frequency_eV": 3.94, "highest_plasma_frequency_eV": 4.33, "resistivity_times_mean_free_path_along_best_axis_1e-16_ohm_m2": 8.61, "resistivity_times_mean_free_path_along_worst_axis_1e-16_ohm_m2": 10.2, "spin_polarisation_of_current_percent": -8}, "ground_state": {"method": "r²SCAN", "program": "dft", "energy_above_hull_meV_per_atom": 51, "magnetic_order": "ferromagnetic", "kind_of_order_is_decided_in_this_method": false}, "notes_on_the_results": {"notes": ["The plasma frequency is 4.33 eV along b, 4.20 at 2° from the normal to the bc plane and 3.94 at 2° from c, with a root mean square of 4.16.", "The resistivity times λ is 8.61 × 10⁻¹⁶ Ω m² along b, 9.14 normal to the bc plane and 10.2 along c, with a harmonic mean of 9.27.", "The mean plasma frequency is 2.81 eV for the majority spin and 3.06 eV for the minority spin, which add in squares. In these sums the two spins have 0.49 and 0.51 states per eV and atom, with root-mean-square velocities of 2.87 and 3.04 × 10⁵ m/s. With one relaxation time, the current's spin polarisation is 8%, in favour of the minority spin.", "The remaining notes are on the crystal's structure and ground state.", "The magnetic order is undecided, since the lowest states are too close to rank with confidence. DFT often gives a metal weak moments that the real one lacks, so this one's may not be real."]}, "run_times": {"this_property": ["r²SCAN single point with band energies, 39 runs (9 atoms, 864 k-points, spin-polarised): from 29 s to 55 s (both of those: bands at 487 k-points) on 16 vCPUs (AMD EPYC), summing to 28 min.", "BoltzTraP2, band interpolation and Boltzmann transport, 3 runs (9 atoms): from 6 s (18 bands, 163 irreducible k-points) to 12 s (19 bands, 1,214 irreducible k-points) on 4 vCPUs (AMD EPYC), summing to 25 s.", "BoltzTraP2, band interpolation and Boltzmann transport, 2 runs (9 atoms, 19 bands): 42 s (3,588 irreducible k-points) and 5.4 min (10,226 irreducible k-points) on 32 vCPUs (AMD EPYC).", "Together these used 11 vCPU-hours."]}}